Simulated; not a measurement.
{"formula": "Na5BiSe4", "space_group": "Immm", "property": "band gap", "method": {"name": "HSE06, without phonons or spin–orbit coupling, but for the values that name the coupling", "program": "dft", "known_error": "In our tests on 56 compounds of Tl, Pb or Bi, HSE06 without spin–orbit coupling missed the measured gap by 0.5 eV on average, and was usually too wide."}, "notes": ["HSE06's band edges were sought on its k-mesh, at points where the ground state's bands lie at or near their edges, and where its own levels pointed to a narrower gap. So a place that symmetry doesn't fix is usually taken from those bands, and is only rough.", "The change that spin–orbit coupling makes to the gap is from HSE06 made self-consistent with it.", "In our tests on 16 gaps under 4 eV, HSE06 with the coupling was 0.2 eV narrower than measured on average, and it can be 1 eV narrower in an ionic crystal.", "Coordinates of k are in the reciprocal axes of the conventional cell."], "structure": {"cell": {"a": 4.394, "b": 7.91, "c": 15.745}, "sites": [["Na", "2a", 0, 0, 0], ["Na", "8l", 0, 0.2276, 0.3243], ["Bi", "2d", 0.5, 0, 0.5], ["Se", "4h", 0, 0.2562, 0.5], ["Se", "4j", 0.5, 0, 0.3052]], "relaxed_in": "r²SCAN+rVV10", "starting_structure": "a calculated one from the Alexandria database"}, "values": {"band_gap_eV": 1.88, "gap_type": "indirect", "valence_top_at": "near k = (0.17, 0.5, 0)", "conduction_bottom_at": "zone-boundary point k = (0, 0.5, 0.5)", "least_direct_gap_eV": 2.11, "least_direct_gap_at": "zone-boundary point k = (0, 0.5, 0.5)", "band_gap_with_spin_orbit_eV": 1.51, "least_direct_gap_with_spin_orbit_eV": 1.71}, "ground_state": {"method": "r²SCAN+rVV10", "program": "dft", "energy_above_hull_meV_per_atom": 67, "band_gap_eV": 1.6, "band_gap_with_spin_orbit_eV": 1.26, "magnetic_order": "none"}, "run_times": {"this_property": ["HSE06 single point with band energies, 2 runs (10 atoms): 12 s (16 k-points, bands at 2 k-points) and 26 s (48 k-points, bands at 4 k-points) on 16 vCPUs (Intel Xeon).", "HSE06+SOC single point with band energies (10 atoms, 16 k-points, bands at 2 k-points): 70 s on 16 vCPUs (Intel Xeon).", "Together these used 29 vCPU-minutes."]}}